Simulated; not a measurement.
{"formula": "Mg3Pd5", "space_group": "Pbam", "property": "electric field gradients and quadrupole couplings", "method": {"name": "r²SCAN", "program": "our DFT code", "known_error": "In our tests on 74 crystals, 83 quadrupole couplings of various elements lay typically 10% from the measured ones, and within 25% four times in five, though small ones can be far off."}, "notes": ["The gradients are for atoms at rest. Vzz is the tensor's principal value of largest size. A coupling is the size of eQVzz/h, for the isotope's tabulated quadrupole moment Q (Stone, IAEA, INDC(NDS)-0833, 2021). A site's number counts its element's sites in the structure's order."], "caution": "Some of these results are doubtful; see the notes after them.", "values": {"sites": {"Mg1": {"Vzz_1e21_V_per_m2": 0.61, "asymmetry": 0.83, "Vzz_axis": "at 79° to its shortest bond (to Pd)", "isotope": "25Mg", "quadrupole_coupling_size_MHz": 2.95, "highest_NQR_line_MHz": 0.802}, "Mg2": {"Vzz_1e21_V_per_m2": -0.16, "asymmetry": 0.98, "isotope": "25Mg", "quadrupole_coupling_size_MHz": 0.777, "highest_NQR_line_MHz": 0.206}, "Pd1": {"Vzz_1e21_V_per_m2": -5.88, "asymmetry": 0.77, "isotope": "105Pd", "quadrupole_coupling_size_MHz": 93.9, "highest_NQR_line_MHz": 25.8}, "Pd2": {"Vzz_1e21_V_per_m2": -4.62, "asymmetry": 0.29, "isotope": "105Pd", "quadrupole_coupling_size_MHz": 73.7, "highest_NQR_line_MHz": 21.7}, "Pd3": {"Vzz_1e21_V_per_m2": -4.02, "asymmetry": 0.08, "isotope": "105Pd", "quadrupole_coupling_size_MHz": 64.2, "highest_NQR_line_MHz": 19.2}}}, "structure": {"cell": {"a": 5.453, "b": 10.662, "c": 4.226}, "sites": [["Mg", "2a", 0, 0, 0], ["Mg", "4h", 0.1679, 0.3626, 0.5], ["Pd", "2c", 0, 0.5, 0], ["Pd", "4g", 0.0995, 0.756, 0], ["Pd", "4h", 0.1802, 0.1118, 0.5]], "relaxed_in": "r²SCAN", "starting_structure": "a calculated one from the Materials Project"}, "ground_state": {"method": "r²SCAN", "program": "our DFT code", "energy_above_hull_meV_per_atom": 0, "magnetic_order": "none"}, "notes_on_the_results": {"notes": ["At Mg1, a coarser mesh of k-points changes the gradient by 6%.", "At Mg2, a coarser mesh of k-points changes the gradient by 6%.", "The gradient at Pd1, Pd2 and Pd3 is what is left of large parts that cancel. In our repeats of gradients over 0.3 × 10²¹ V/m² that passed our other checks, our DFT code's and VASP's sizes differed by over a quarter at 3 of 36 sites of Pd and 12 of 55 of Pt.", "At Pd1, Pd2 and Pd3, a coarser mesh of k-points may change the gradient by up to a quarter, or by 0.04 × 10²¹ V/m² where it is small.", "Where the asymmetry is near 1, Vzz's sign and axis say little."]}, "run_times": {"this_property": ["Our DFT code, r²SCAN single point with electric field gradients, 2 runs (16 atoms): 9 s (378 k-points) and 37 s (780 k-points) on 16 vCPUs."]}}